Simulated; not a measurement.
{"formula": "NpZr3N6", "space_group": "R-3", "property": "magnetic ordering temperature, exchange couplings and magnons", "method": {"name": "r²SCAN fit to collinear orders' energies, with a classical Monte Carlo", "program": "The DFT code and UppASD 6.0.2", "known_error": "Our tests had too few crystals with such spins to give its error."}, "notes": ["These values belong to the calculated collinear order, which may well not be the real one, and another order would have others.", "The couplings are from the energies of collinear orders, with the relaxed crystal held. 13 runs were made, in cells of up to 40 atoms. The k-meshes have 18 to 54 points.", "The Curie–Weiss temperature is much rougher than an ordering temperature, and can have the wrong sign where couplings compete.", "With the same couplings, quantum spins S would have mean-field and Curie–Weiss temperatures (S + 1)/S times as large as these classical ones.", "An element's sites are numbered as they come in the structure.", "The remaining notes are on the crystal's structure and ground state.", "A partly filled 5f shell has several states in r²SCAN, and a calculation can end in one that is up to 0.1 eV per atom above the lowest, with another gap and another ranking of the magnetic orders.", "The ground state's moments on neptunium are the spins alone, without the orbital moments that spin–orbit coupling brings. The real moments on neptunium, and their order, may be quite different, or they may vanish.", "r²SCAN puts the filled 5f levels of neptunium too high and the empty ones too low, so the real gap may be much wider than r²SCAN's.", "With spin–orbit coupling a gap in r²SCAN is usually too narrow, so it needn't be nearer the real one than the gap without.", "r²SCAN can choose the wrong magnetic order, or give one to a crystal that really has none."], "caution": "The crystal's structure or ground state is in some doubt; see the notes after the results.", "structure": {"cell": {"a": 9.233, "c": 10.906}, "sites": [["Np", "3a", 0, 0, 0], ["Np", "3b", 0, 0, 0.5], ["Zr", "18f", 0.0372, 0.2649, 0.2126], ["N", "18f", 0.028, 0.2145, 0.4029], ["N", "18f", 0.0285, 0.1875, 0.8737]], "relaxed_in": "r²SCAN", "starting_structure": "a calculated one from the Alexandria database"}, "values": {"curie_temperature_K": null}, "ground_state": {"method": "r²SCAN", "program": "dft", "energy_above_hull_meV_per_atom": 0, "magnetic_order": "ferrimagnetic", "kind_of_order_is_decided_in_this_method": false}, "notes_on_the_results": {"notes": ["Because of the f moments of Np, none of the figures below is given as a value.", "They are fitted to E = −Σ J e·e over pairs of unit vectors, so a positive J favours parallel spins. There are 6 couplings, out to 9.0 Å, which take in those of longer bonds. The fit misses the energies by 0.00 meV per spin, where those energies span 3.0 meV per spin. The spins are Np1 1.0 and Np2 1.0 μB, by the orders' net moments. Spin–orbit coupling is left out, and the functional describes the f moments of Np badly, so what follows may be far from the truth.", "The chief couplings in meV, each with the first atom's number of such neighbours and how their spins lie: Np1–Np2 +0.42 (2 at 5.45 Å, opposed), −0.64 (6 at 5.63 Å, opposed); Np1–Np1 −0.12 (6 at 6.45 Å, parallel), −0.02 (6 at 9.02 Å, parallel); Np2–Np2 −0.01 (6 at 6.45 Å, parallel), +0.01 (6 at 9.02 Å, parallel).", "All of one atom's couplings add up to: Np1 +2.13, Np2 +3.01 meV. In such a sum each counts as positive where it favours this order. In the model, parallel spins lie 3.0 meV per spin above this order, with the structure held.", "Cooled in UppASD, the model ends in a spiral or canted state, 0.40 meV per spin below this order. That gain is 23.8% of the cooled state's energy. In that state the Np1–Np2 pairs at 5.45 Å that are opposed in this order have a mean cosine of +0.71, and the Np1–Np2 pairs at 5.63 Å that are opposed in this order have a mean cosine of −0.71.", "In a classical Monte Carlo (UppASD) the cooled state orders at 8.0 K, against 13 K in mean field. That state isn't the collinear order that was calculated. The Curie–Weiss temperature is −13 K for these classical spins.", "The remaining notes are on the crystal's structure and ground state.", "The magnetic order is undecided, since the lowest states are too close to rank with confidence."]}, "run_times": {"this_property": ["r²SCAN single point, 2 runs (20 atoms, 54 k-points, spin-polarised): 37 to 41 s each on 4 vCPUs (Intel Xeon).", "r²SCAN single point, 11 runs (40 atoms, spin-polarised): from 23 s (3×3×3 k-mesh) to 67 s (18 k-points) on 16 vCPUs, summing to 7.0 min.", "UppASD, classical Heisenberg Monte Carlo temperature scan with the model's ground state (2 spins and 20 couplings per cell, supercells of some thousands of spins): 29 s on 16 vCPUs (AMD EPYC).", "Together these used 2.1 vCPU-hours."]}}